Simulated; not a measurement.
{"formula": "Ba2IrN2", "space_group": "I4/mmm", "property": "magnetic ground state among collinear orders", "method": {"name": "r²SCAN", "program": "dft", "known_error": "On metals with no moment on V to Ni or in an f shell in our tests, it told rightly whether a magnet has a net moment or is an antiferromagnet in 4 of 7, gave moments to 7 of 18 that have no magnetic order, and made weak magnets' moments several times too large. Its competing phases and elements may have used one too. Put on one zero, their energies agreed within 0.13 meV per atom in nine of ten, but about one magnetic run in fifty ended in another state."}, "notes": ["The moments are spins alone, and a site's is that within a sphere whose radius is about 0.4 of its atom's shortest bond.", "The values with spin–orbit coupling rest on a further run, with no atom moved and the spins started along c. All the others leave it out.", "The polarisation is averaged over about 0.1 eV."], "caution": "Some of these results are doubtful; see the notes after them.", "values": {"magnetic_order": "ferromagnetic", "kind_of_order_is_decided_in_this_method": true, "net_moment_μB_per_formula_unit": 0.66, "magnetisation_T": 0.068, "site_moments_μB": {"Ir": 0.18, "N": 0.06}, "spin_polarisation_at_fermi_level_percent": 25, "with_spin_orbit": {"sizes_of_spin_moments_μB": {"Ir": 0.17}, "net_spin_moment_μB_per_formula_unit": 0.61}, "without_it_on_the_same_k_points": {"sizes_of_spin_moments_μB": {"Ir": 0.09}, "net_spin_moment_μB_per_formula_unit": 0.27}, "list_of_orders": [{"order": "parallel spins", "energy_meV_per_magnetic_atom": 0}, {"order": "no moments", "energy_meV_per_magnetic_atom": 10.2}]}, "structure": {"cell": {"a": 4.19, "c": 12.852}, "sites": [["Ba", "4e", 0, 0, 0.3592], ["Ir", "2a", 0, 0, 0], ["N", "4e", 0, 0, 0.1426]], "relaxed_in": "r²SCAN", "starting_structure": "a calculated one, made by putting other elements into a structure from the Materials Project or the Crystallography Open Database and relaxing it with the learned potential PET-OMat"}, "ground_state": {"method": "r²SCAN", "program": "dft", "energy_above_hull_meV_per_atom": 33}, "notes_on_the_results": {"notes": ["By their coarse meshes of k-points, the list's energies can be several meV off.", "DFT often gives a metal weak moments that the real one lacks, so this one's may not be real.", "This is the lowest state found from eight collinear starts. The list's distances and energies, per Ir, are from rougher runs with fewer k-points, on the structure relaxed from parallel spins. With the two compared states relaxed and with the full k-points, the best other state lies 10.4 meV per Ir higher. Most of the moment lies outside the spheres of the atoms that count as magnetic, so these energies aren't couplings between those atoms' spins.", "Its states at the Fermi level have no value with spin–orbit coupling, since the ground state and the further runs with it and without it don't all have the same net moment, which may or may not be the coupling's doing."]}}